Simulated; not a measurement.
{"formula": "Fe2Co3Al", "space_group": "Cmmm", "property": "orbital make-up of the electronic states", "method": {"name": "r²SCAN, with Löwdin's projections of the states", "program": "our DFT code", "known_error": "In our tests on 61 crystals, our DFT code and VASP agreed within 0.05 eV on a centre and 1 point on a share nine times in ten, but another choice of orbitals often changes a share by 10 to 60% of itself, and typically moves a centre by 0.1 eV, or by 0.3 for an early metal's d and 0.7 for a metal's p."}, "notes": ["Our DFT code projects the states on free atoms' orbitals, made orthogonal by Löwdin's method, and our own script averages over energy, so counts and shares are approximate.", "A shell's centre is the mean energy of the middle 80% of its filled states, over all its element's atoms, and its marks are the means around their 10% and 90% points. Its count includes its share of the bonds, so a formally empty shell has one too.", "Energies are from the Fermi level, and states are counted down to −12 eV, or −17 for Al 3p. A shell may have gaps between its marks, so its centre is a mean and needn't be a level. Weight in a distant band can pull a mark far out, and the centre too.", "Densities of states are of both spins, and are converged to about 5%, except beside narrow peaks and in dips. Those at the Fermi level are averaged over about 0.1 eV, so beside a steep edge they take in its tail.", "The rest of the states lies in shells that aren't named, such as most elements' outer s, or in no orbital, as between the atoms. Most metals' empty p shells aren't projected on, so their neighbours' counts and shares take in part of that weight.", "The remaining notes are on the crystal's structure and ground state.", "r²SCAN puts the magnetic metals Cr, Fe and Co too low in energy beside many of their compounds, so one that has been made can seem unstable, most of all where that element is among its competing phases.", "r²SCAN can give a metal moments that are too large, or that the real one lacks, and can choose the wrong order."], "values": {"filled_shells": {"Fe 3d": {"electrons_per_atom": 6.6, "centre_eV": -3.29, "lower_mark_eV": -5.2, "upper_mark_eV": -1.5}, "Co 3d": {"electrons_per_atom": 7.9, "centre_eV": -2.38, "lower_mark_eV": -4.5, "upper_mark_eV": -0.9}, "Al 3p": {"electrons_per_atom": 2.6, "centre_eV": -4.12, "lower_mark_eV": -7.4, "upper_mark_eV": -1.2}}, "states_at_the_fermi_level_per_eV_per_atom": 0.17, "mean_states_per_eV_per_atom_in_ranges_from_the_fermi_level": {"−1.5 to 0 eV": 0.82, "−0.3 to 0 eV": 0.18, "0 to 0.3 eV": 0.18, "0 to 1.5 eV": 0.65}, "shares_at_the_fermi_level_percent": {"Co 3d": 33, "Al 3p": 20, "Fe 3d": 14, "the rest": 33}, "states_at_the_fermi_level_per_eV_per_atom_of_its_element": {"Fe 3d": 0.072, "Co 3d": 0.11, "Al 3p": 0.21}}, "structure": {"cell": {"a": 4.004, "b": 12.03, "c": 2.846}, "sites": [["Fe", "4i", 0, 0.3352, 0], ["Co", "2c", 0.5, 0, 0.5], ["Co", "4j", 0, 0.1711, 0.5], ["Al", "2a", 0, 0, 0]], "relaxed_in": "r²SCAN", "starting_structure": "a calculated one from the Alexandria database"}, "ground_state": {"method": "r²SCAN", "program": "our DFT code", "energy_above_hull_meV_per_atom": 16, "magnetic_order": "ferromagnetic"}, "notes_on_the_results": {"notes": ["Within 1.5 eV of the Fermi level the density of states, per eV and atom and averaged over about 0.1 eV, is highest (1.80) at the lower end of that range. Within 1.5 eV of the Fermi level it is lowest (0.17) at −0.05 eV."]}, "run_times": {"this_property": ["Our DFT code, r²SCAN single point with density of states (6 atoms, 972 k-points, 6,647-point k-mesh for the density of states, spin-polarised): 43 s on 16 vCPUs (AMD EPYC)."]}}